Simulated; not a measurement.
{"formula": "Y5RuPd2", "space_group": "Pbam", "property": "optical response and colour of a metal", "method": {"name": "r²SCAN", "program": "dft", "known_error": "In our tests on 21 metals, its reflectance near 633 nm missed the measured one by 4 percentage points in the median, but by 19 to 28 in copper, TiN and AuAl₂, and in an earlier test by 38 in VN."}, "notes": ["The spectrum is that of independent particles, without local fields or spin–orbit coupling. The free electrons' damping isn't calculated, but taken as 0.1 eV. The transitions between bands are smeared by 0.1 eV, and their lifetimes, which would smooth peaks and dips, are left out.", "A reflectance is a flat surface's at normal incidence, and the colour is that of its mirror reflection in daylight. They and ε are means over polarisations. The film is free-standing and has that mean ε, and the sunlight is AM1.5G. The sphere is far smaller than the wavelength, and a value for a range is a mean over photon energy. The dip is the lowest clear local minimum from 390 to 750 nm, and its place is only rough.", "The lowest plasmon is taken as the first energy at which ε₁ rises through zero with an ε₂ under 2, or under 5 if that zero is sharp. The strongest peak of energy loss can lie far higher. Over 8 eV ε₁ often grazes zero, so the plasmon can be many eV wide, and another zero could have counted. Its energy hasn't been tested against measurement."], "values": {"unscreened_plasma_energy_of_free_electrons_eV": 2.09, "least_unscreened_plasma_energy_over_polarisations_eV": 1.69, "polarisation_of_plasmon_and_onset": "along c", "lowest_plasmon_eV": 11.28, "interband_onset_eV": null, "reflectance_percent": {"450 nm": 47, "550 nm": 46, "633 nm": 49, "650 nm": 51}, "permittivity_at_633_nm": {"ε1": -0.52, "ε2": 14}, "dip_in_reflectance": {"wavelength_nm": 520, "reflectance_percent": 45}, "interband_ε2": {"0.5 eV": 73, "0.75 eV": 45, "1 eV": 34, "1.25 eV": 28, "1.5 eV": 22, "2 eV": 14, "3 eV": 14, "5 eV": 6.1}, "plasmonic_quality_−ε1/ε2_at_633_nm": 0.04, "colour_CIELAB": {"L*": 74, "a*": 3, "b*": 0, "C*": 3}, "sunlight_absorbed_by_an_opaque_piece_percent": 44, "daylight_through_a_10_nm_film_percent": 31, "width_of_hyperbolic_range_eV": 0.0, "absorption_of_a_small_sphere_in_water_um2_per_um3": {"400 to 700 nm": 17, "700 to 1350 nm": 6.1}, "mean_interband_ε2_from_800_to_2500_nm": 37}, "structure": {"cell": {"a": 7.814, "b": 11.911, "c": 4.251}, "sites": [["Y", "2a", 0, 0, 0], ["Y", "4g", 0.1602, 0.301, 0], ["Y", "4h", 0.1778, 0.586, 0.5], ["Ru", "2c", 0, 0.5, 0], ["Pd", "4h", 0.0489, 0.8307, 0.5]], "relaxed_in": "r²SCAN", "starting_structure": "a calculated one from the Alexandria database"}, "ground_state": {"method": "r²SCAN", "program": "dft", "energy_above_hull_meV_per_atom": 29, "magnetic_order": "none"}, "notes_on_the_results": {"notes": ["The free electrons' plasma energy is 2.09 eV (1.9 along a, 1.7 along b and 2.6 along c). The plasmon is given for light polarised along c, where the crystal conducts best. That polarisation's ε₁ first rises through zero at 2.34 eV, but with an ε₂ of 11 that is too damped to count as a plasmon. The lowest zero that is sharp, or has little loss, is the plasmon at 11.28 eV.", "For light polarised along c, the ε₂ of the transitions between bands is already over 1 at 0.3 eV, the lowest energy that is looked at, so no onset is given. A clear window, in which it stays under 1 just above the plasmon, is looked for only where the plasmon lies under 5 eV.", "At 633 nm, by axis, ε is 2.0 + 16i along a, −1.2 + 14i along b and −2.4 + 14i along c. Depending on the polarisation, it reflects 48% along a, 49% along b and 51% along c, a contrast of 4 points by the unrounded values.", "The absorption of a small sphere of it in water has no strong, clear peak between 0.5 and 5 eV, but rises to 86 μm² per μm³ by 5 eV. The sphere's plasmon needs ε₁ near −3.5 and a small ε₂.", "From 0.84 eV to 1.53 eV, ε₁ is negative for one polarisation and positive for another, and that is the widest of several such stretches. But to count as hyperbolic it has to be larger in size than ε₂ in both, and no such range is 0.05 eV wide. Within that stretch it comes nearest at 1.00 eV, where ε is 4.7 + 31i along a, −1.9 + 35i along b and −13 + 37i along c."]}, "run_times": {"this_property": ["r²SCAN single point with independent-particle optics (16 atoms, 162 k-points, 299 bands, k·p interpolation between the k-points): 2.4 min on 16 vCPUs (Intel Xeon)."]}}